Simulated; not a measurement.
{"formula": "KLaTi2O6", "space_group": "C2/c", "property": "electric field gradients and quadrupole couplings", "method": {"name": "r²SCAN", "program": "dft", "known_error": "In our tests on 74 crystals, 83 quadrupole couplings of various elements lay typically 10% from the measured ones, and within 25% four times in five, though small ones can be far off."}, "notes": ["The gradients are for atoms at rest. Vzz is the tensor's principal value of largest size. A coupling is the size of eQVzz/h, for the isotope's tabulated quadrupole moment Q (Stone, IAEA, INDC(NDS)-0833, 2021). A site's number counts its element's sites in the structure's order.", "The remaining notes are on the crystal's structure and ground state.", "In a wide-gap oxide of Ti, V, Nb, Ta, Mo or W, the gap in r²SCAN is typically 0 to 15% below the measured edge of absorption, by our tests."], "caution": "Some of these results are doubtful; see the notes after them.", "values": {"sites": {"K": {"Vzz_1e21_V_per_m2": 2.08, "asymmetry": 0.29, "isotope": "39K", "quadrupole_coupling_size_MHz": 3.04, "highest_NQR_line_MHz": 1.54}, "La": {"Vzz_1e21_V_per_m2": -3.85, "asymmetry": 0.67, "Vzz_axis": "along b", "isotope": "139La", "quadrupole_coupling_size_MHz": 19.2, "highest_NQR_line_MHz": 3.91}, "Ti": {"Vzz_1e21_V_per_m2": -2.91, "asymmetry": 0.46, "isotope": "49Ti", "quadrupole_coupling_size_MHz": 17.4, "highest_NQR_line_MHz": 3.65}, "O1": {"Vzz_1e21_V_per_m2": 0.65, "asymmetry": 0.71, "isotope": "17O", "quadrupole_coupling_size_MHz": 0.404, "highest_NQR_line_MHz": 0.112}, "O2": {"Vzz_1e21_V_per_m2": 0.51, "asymmetry": 0.82, "isotope": "17O", "quadrupole_coupling_size_MHz": 0.313, "highest_NQR_line_MHz": 0.085}, "O3": {"Vzz_1e21_V_per_m2": 1.59, "asymmetry": 0.1, "isotope": "17O", "quadrupole_coupling_size_MHz": 0.987, "highest_NQR_line_MHz": 0.295}}}, "structure": {"cell": {"a": 10.789, "b": 10.371, "c": 6.171, "beta": 106.2}, "sites": [["K", "4e", 0, 0.1879, 0.25], ["La", "4e", 0, 0.6071, 0.25], ["Ti", "8f", 0.2079, 0.0822, 0.7653], ["O", "8f", 0.1172, 0.4206, 0.1428], ["O", "8f", 0.1463, 0.2384, 0.6946], ["O", "8f", 0.1525, 0.0164, 0.0041]], "relaxed_in": "r²SCAN", "starting_structure": "a calculated one from the Alexandria database"}, "ground_state": {"method": "r²SCAN", "program": "dft", "energy_above_hull_meV_per_atom": 95, "magnetic_order": "none"}, "notes_on_the_results": {"notes": ["Where the asymmetry is near 1, Vzz's sign and axis say little.", "The remaining notes are on the crystal's structure and ground state.", "The crystal lies 95 meV per atom above another structure of this formula, one from our own calculations in space group P4/mmm."]}, "run_times": {"this_property": ["r²SCAN single point with electric field gradients (20 atoms, 120 k-points): 9 s on 16 vCPUs (Intel Xeon)."]}}